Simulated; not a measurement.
{"formula": "SnF4", "space_group": "I4/mmm", "property": "orbital make-up of the electronic states", "method": {"name": "r²SCAN+rVV10, with Löwdin's projections of the states", "program": "our DFT code", "known_error": "In our tests on 61 crystals, our DFT code and VASP agreed within 0.05 eV on a centre and 1 point on a share nine times in ten, but another choice of orbitals often changes a share by 10 to 60% of itself, and typically moves a centre by 0.1 eV, or by 0.3 for an early metal's d and 0.7 for a metal's p."}, "notes": ["Our DFT code projects the states on free atoms' orbitals, made orthogonal by Löwdin's method, and our own script averages over energy, so counts and shares are approximate.", "A shell's centre is the mean energy of the middle 80% of its filled states, over all its element's atoms, and its marks are the means around their 10% and 90% points. Its count includes its share of the bonds, so a formally empty shell has one too.", "What a shell has below the lowest energy that is counted, as in the 2s bands of N, O and F, is left out, so its count can be short.", "Energies are from the valence-band top, and states are counted down to −12 eV, or −17 for Sn 5s. A shell may have gaps between its marks, so its centre is a mean and needn't be a level. Weight in a distant band can pull a mark far out, and the centre too.", "The shares of the highest filled and the lowest empty state are means over any states that are degenerate with them. Those within 0.3 eV can differ, since a flatter band nearby can outweigh that state.", "The rest of the states lies in shells that aren't named, such as most elements' outer s, or in no orbital, as between the atoms.", "These states are calculated without spin–orbit coupling, which would split Sn 5p.", "The remaining notes are on the crystal's structure and ground state.", "The gap of a halide in r²SCAN+rVV10 is typically 25 to 35% too narrow, by our tests."], "caution": "The crystal's structure or ground state is in some doubt; see the notes after the results.", "structure": {"cell": {"a": 4.062, "c": 7.671}, "sites": [["Sn", "2a", 0, 0, 0], ["F", "4c", 0, 0.5, 0], ["F", "4e", 0, 0, 0.2462]], "relaxed_in": "r²SCAN+rVV10", "starting_structure": "a measured one from the Crystallography Open Database"}, "values": {"filled_shells": {"Sn 5s": {"electrons_per_atom": 0.5, "centre_eV": -6.01, "lower_mark_eV": -7.3, "upper_mark_eV": -2.3}, "Sn 5p": {"electrons_per_atom": 0.7, "centre_eV": -3.68, "lower_mark_eV": -5.7, "upper_mark_eV": -1.5}, "F 2p": {"electrons_per_atom": 5.6, "centre_eV": -1.84, "lower_mark_eV": -4.5, "upper_mark_eV": -0.3}}, "shares_within_0.3_eV_of_the_valence_band_top_percent": {"F 2p": 99, "the rest": 1}, "shares_within_0.3_eV_of_the_conduction_band_bottom_percent": {"Sn 5s": 62, "F 2p": 24, "Sn 5p": 2, "the rest": 12}, "shares_of_the_highest_filled_state_percent": {"F 2p": 99, "the rest": 1}, "shares_of_the_lowest_empty_state_percent": {"Sn 5s": 65, "F 2p": 23, "the rest": 12}}, "ground_state": {"method": "r²SCAN+rVV10", "program": "our DFT code", "energy_above_hull_meV_per_atom": 0, "magnetic_order": "none"}, "notes_on_the_results": {"notes": ["The remaining notes are on the crystal's structure and ground state.", "Learned potentials relaxed some other structures of this formula and put them higher, and DFT didn't calculate them, so one may still be lower."]}, "run_times": {"this_property": ["Our DFT code, r²SCAN+rVV10 single point with density of states (5 atoms, 7×7×7 k-mesh, 16×16×16 k-mesh for the density of states): 14 s on 4 vCPUs (Intel Xeon)."]}}